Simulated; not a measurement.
{"formula": "CaCr2P2", "space_group": "I4/mmm", "property": "surface energy and work function", "of": {"face": "(1 0 1)", "termination": "P, with Cr at 0.44 Å beneath it as cut"}, "method": {"name": "r²SCAN on a slab", "program": "dft", "known_error": "In our r²SCAN tests on four faces of Fe and Ni, work functions were 0.25 to 1.0 eV too low, and Fe's mean surface energy matched measurement; other magnets' are untested."}, "notes": ["The slab was started in the crystal's magnetic order, and no other was tried at the face.", "The surface stress is rough: in our test on one face of a metal, it went from 0.8 to 1.9 N/m with the mesh and the thickness.", "The moments are sizes, for each element's outermost atoms, however deep those lie. Each is within a sphere whose radius is about 0.4 of its atom's shortest bond, so a change in that bond at the face changes the value by that alone.", "The cut breaks 17.0 Ca–P (3.13 Å), 8.5 Cr–Cr (2.76 Å) and 8.5 Cr–P (2.38 Å) bonds per nm², for the two new faces together.", "The slab is bare and stoichiometric. A learned potential (PET-OMat) chose its cut and starting positions, from which r²SCAN relaxed it. A reconstruction may have been missed, and no other thickness was tried.", "The remaining notes are on the crystal's structure and ground state.", "r²SCAN can give a metal moments that are too large, or that the real one lacks, and can choose the wrong order.", "r²SCAN's large moments on Cr made several metals' volumes over 5% too large in our tests."], "values": {"surface_energy_J_per_m2": 1.16, "work_function_eV": 4.51, "tensile_surface_stress_averaged_over_directions_N_per_m": 0.4, "outer_atoms_move_out_from_slab_middle_A": {"P": -0.06}, "moment_within_spheres_of_topmost_atoms_μB": {"Cr": 3.05}, "their_moment_within_spheres_in_the_crystal_μB": {"Cr": 2.65}}, "structure": {"cell": {"a": 3.897, "c": 11.399}, "sites": [["Ca", "2a", 0, 0, 0], ["Cr", "4d", 0, 0.5, 0.25], ["P", "4e", 0, 0, 0.3692]], "relaxed_in": "r²SCAN", "starting_structure": "a calculated one, made by putting other elements into a structure from the Materials Project or the Crystallography Open Database and relaxing it with the learned potential PET-OMat", "slab": {"atoms": 30, "thickness_A": 11.1, "surface_cell": {"a": 3.9, "b": 12.05, "gamma": 90.0}}}, "ground_state": {"method": "r²SCAN", "program": "dft", "energy_above_hull_meV_per_atom": 0, "magnetic_order": "antiferromagnetic"}, "run_times": {"this_property": ["The learned potential PET-OMat, first guess at the structure, which DFT may not use (10 atoms): 7 s on 4 vCPUs (Intel Xeon).", "The learned potential PET-OMat, screening and relaxations of candidate slabs, 3 runs (at most 96 atoms): from 57 s (1 face) to 91 s (13 faces) on 16 vCPUs, summing to 3.6 min.", "r²SCAN relaxation in a fixed cell, 3 runs (spin-polarised, cell with vacuum): from 31 s (20 atoms, 50 k-points, 5 steps) to 1.9 min (40 atoms, 30 k-points, 7 steps) on 16 vCPUs, summing to 3.0 min.", "r²SCAN single point, 6 runs (spin-polarised): from 15 s (10 atoms, 1,260 k-points) to 3.2 min (40 atoms, 56 k-points, cell with vacuum) on 16 vCPUs, summing to 6.8 min.", "Together these used 3.6 vCPU-hours.", "These runs were for 3 cuts of its faces together."]}}